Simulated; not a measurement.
{"formula": "Ba(AsF6)F", "space_group": "P-1", "property": "point defect", "of": {"defect": "interstitial Ba"}, "method": {"name": "r²SCAN supercell at one k-point, searched from several starting structures in PBEsol, corrected for its size, and set against HSE06's band edges", "program": "VASP 6.6.1, with our DFT code for the band edges and the permittivity, and pydefect 0.10.1 for the correction"}, "notes": ["Charges from +2 to −2 were calculated, in a supercell of 90 atoms whose images lie 10.9 Å apart. There, at one mean-value k-point, away from Γ, VASP relaxed eleven defect structures with PBEsol, and then, with r²SCAN, the best at each charge that the defect held. A relaxation stops, often at its first step in the second functional, once it is predicted to gain under 4 meV more in the first or 8 meV in the second, and that gain is counted. One that runs out of steps may have up to 50 meV left. The size correction (after Kumagai and Oba) uses a static permittivity of 6.8 to 8.1 by axis.", "Only its likeliest places were calculated, so a lower one may have been missed. Only the nearest neighbours are listed, so longer bonds may be left out.", "The remaining notes are on the crystal's structure and ground state.", "The gap of a halide in r²SCAN is typically 25 to 35% too narrow, by our tests."], "caution": "Some of these results are doubtful; see the notes after them.", "structure": {"cell": {"a": 4.75, "b": 7.469, "c": 7.633, "alpha": 106.83, "beta": 102.17, "gamma": 90.23}, "sites": [["Ba", "2i", 0.1691, 0.3368, 0.2783], ["As", "2i", 0.3543, 0.1872, 0.7902], ["F", "2i", 0.0882, 0.0642, 0.846], ["F", "2i", 0.1305, 0.1816, 0.5783], ["F", "2i", 0.212, 0.3956, 0.9007], ["F", "2i", 0.2851, 0.5809, 0.5994], ["F", "2i", 0.3776, 0.6884, 0.2565], ["F", "2i", 0.4258, 0.7995, 0.9905], ["F", "2i", 0.4899, 0.977, 0.6895]], "relaxed_in": "r²SCAN", "starting_structure": "a guess, made by putting other elements into another crystal's structure, and relaxing or resizing it with learned potentials"}, "values": {"stable_charges": null, "transition_levels": null, "formation_energy_with_fermi_level_at_valence_band_top_eV": null, "formation_energy_with_fermi_level_in_mid_gap_eV": null}, "ground_state": {"method": "r²SCAN", "program": "our DFT code", "energy_above_hull_meV_per_atom": 0, "magnetic_order": "none"}, "notes_on_the_results": {"notes": ["The band edges are HSE06's, by our DFT code, 6.4 eV apart. Aligned by the mean electrostatic potential, HSE06's valence-band top lies 0.99 eV below r²SCAN's, and its conduction-band bottom 0.62 eV above r²SCAN's, whose gap is 4.77 eV with the supercell's settings. Unless it is said below, a deep level stays put while those edges move, so its depth changes by that edge's shift.", "The defect's levels aren't settled, since at a charge of −2 the whole cell rearranged. Started from the same rearrangement, the perfect supercell gains nothing that matters in PBEsol, so the rearrangement is the defect's own, and reaches too far for this cell.", "The study goes on without counting those runs of the defect, so none of the numbers below is settled. As the Fermi level rises through the gap, the defect's charge goes from +2 to 0, then −1, then −2. (+2/0) lies 3.42 eV above the valence-band top and 2.96 eV below the conduction-band bottom. It takes more than one electron at once (negative U), and there the charge +1 lies 0.49 eV higher. (0/−1) lies 4.78 eV above the valence-band top and 1.61 eV below the conduction-band bottom. (−1/−2) lies 5.75 eV above the valence-band top and 0.63 eV below the conduction-band bottom.", "At a charge of +2, it has 10 F at 2.42 to 2.93 Å, and 2 F atoms have moved 1.4 Å away from it. At a charge of 0, it has 8 F at 2.47 to 2.73 Å, and 3 F atoms have moved 0.8 to 1.0 Å away from it. At a charge of −1, with one unpaired electron and 48% of the atoms' spin on one As and one F, it has 8 F at 2.49 to 2.75 Å, and one F atom has moved 1.1 Å away from it. At a charge of −2, it has 8 F at 2.48 to 2.91 Å, and 4 F atoms have moved 0.9 to 1.1 Å off their sites.", "Formation energy, not settled: 3.37 eV with the Fermi level in mid-gap (−3.01 eV at the valence-band top and 1.59 eV at the conduction-band bottom), under the conditions of growth that favour the defect most, with a chemical potential, counted from the element at 0 K, of −7.10 eV for Ba, in equilibrium with solid BaF₂ from the Materials Project and solid BaAsF₅ (structure by analogy). Under the conditions that favour it least, it costs 3.92 eV more. Where the energy is below zero, the defect would form until it had moved the Fermi level.", "At a charge of +1 the defect can capture an electron from the conduction-band bottom, which frees 3.46 eV. Its luminescence isn't settled, since its levels aren't, so these numbers are only for information. The atoms then move, by 11.2 amu^½ Å in mass-weighted distance, and give 2.30 eV to phonons, so the emission peaks at 1.16 eV. Of that relaxation, 0.50 eV is the correction for the cell's size, mostly for the ions' polarisation beyond it. The motion and its forces are only those within the cell. By the forces that set off that motion, the phonons' mean energy is 47 meV, and so the Huang–Rhys factor is 49. That makes the band 0.77 eV wide at half its height in the cold, and 0.91 eV at 300 K. The two states' parabolas cross 0.15 eV up, which is the classical barrier to capture without light. Any error in HSE06's gap passes into these energies. This capture is at the level (+1/0), 2.93 eV above the valence-band top and 3.46 eV below the conduction-band bottom. That isn't among the levels above, since the state at a charge of +1 misses being stable by 0.49 eV where it comes nearest. In that state, with one unpaired electron and 48% of the atoms' spin on one As and one F, it has 10 F at 2.47 to 2.90 Å, and 2 F atoms have moved 1.0 to 1.1 Å away from it.", "At a charge of −2 at least one starting structure didn't settle, or rearranged the whole cell, and is left out. At a charge of −1 or −2 the defect has more electrons than its kind usually holds. The extra electrons may be trapped on the host's atoms beside it, and no run shows whether they would be lower if trapped far away.", "These further numbers aren't settled. Another state at a charge of −2 isn't counted, since the whole cell rearranged. If it is counted, then by r²SCAN's own states, at +2, +1, 0, −1 and −2, (−1/−2) lies 1.30 eV below the conduction-band bottom."], "on_the_method": {"known_error": "This sort of defect wasn't checked systematically, but donors' levels deeper than 0.1 eV were 0.4 eV from measured ones on average, and anion vacancies' 0.6 eV; formation energies were 0.5 eV off for Schottky and Frenkel pairs, nearly all in halides, and a like calculation of neutral oxygen vacancies was 0.8 eV off."}}, "run_times": {"this_property": ["Our DFT code, r²SCAN single point (18 atoms, 45 k-points): 18 s on 4 vCPUs (AMD EPYC).", "Our DFT code, HSE06 single point with band energies (18 atoms, 24 k-points, bands at 3 k-points): 83 s on 16 vCPUs (AMD EPYC).", "Our DFT code, r²SCAN single point with band energies (18 atoms, 72 k-points, bands at 4 k-points): 8 s on 16 vCPUs (AMD EPYC).", "Our DFT code, r²SCAN DFPT Γ-point phonons, permittivity and Born charges with their ground state (18 atoms, 45 k-points, further k-points of its own for the field's response): 59 s on 16 vCPUs (AMD EPYC).", "pydefect, finite-size charge corrections, 15 runs: 2 to 4 s each on 4 vCPUs (AMD EPYC), summing to 36 s.", "Its runs, timed or not, include those on the perfect crystal, and any on an element, but not those behind its hull of competing phases."]}}